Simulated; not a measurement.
{"formula": "Cs2PaCl6", "space_group": "Fm-3m", "property": "refractive index and optical absorption", "method": {"name": "r²SCAN+rVV10 by independent particles, moved to HSE06's gap, without excitons, local fields, phonons or spin–orbit coupling", "program": "dft", "known_error": "We have no test on magnets, and in our tests on 54 other crystals with direct gaps over 1.2 eV, it missed the refractive index measured below the gap by 3% on average."}, "notes": ["Spin–orbit coupling, which is left out, splits a partly filled f shell, and may change the gap and this spectrum markedly.", "The onsets share the error of HSE06's gap. We have no test on such magnets, and in our tests on four magnetic dioxides of actinides HSE06 missed the measured gap by 0.3 eV on average.", "The remaining notes are on the crystal's structure and ground state.", "Few compounds of Pa have been made, so a missing competing phase is likelier than usual.", "A partly filled 5f shell has several states in r²SCAN, and a calculation can end in one that is up to 0.1 eV per atom above the lowest, with another gap and another ranking of the magnetic orders.", "r²SCAN puts the filled 5f levels of protactinium too high and the empty ones too low, so the real gap may be much wider than r²SCAN's, as it was by 1.5 to 2 eV in our tests of three dioxides.", "With spin–orbit coupling a gap in r²SCAN+rVV10 is usually too narrow, so it needn't be nearer the real one than the gap without.", "r²SCAN+rVV10 can choose the wrong magnetic order, or give one to a crystal that really has none."], "caution": "Some of these results are doubtful; see the notes after them.", "structure": {"cell": {"a": 10.554}, "sites": [["Cs", "8c", 0.25, 0.25, 0.25], ["Pa", "4a", 0, 0, 0], ["Cl", "24e", 0.2502, 0, 0]], "relaxed_in": "r²SCAN+rVV10", "starting_structure": "a calculated one from the Alexandria database"}, "values": {"refractive_index_at_long_wavelengths": 1.68, "electronic_permittivity": 2.82, "refractive_index_at_589_nm": 1.7, "abbe_number": 49, "onset_of_direct_absorption_at_1_per_μm_eV": 4.54, "onset_above_band_gap_eV": 1.13, "onset_of_direct_absorption_at_10_per_μm_eV": 6.81, "direct_absorption_at_589_nm_per_μm": 0, "efficiency_of_an_ideal_solar_cell_0.5_μm_thick_by_direct_absorption_percent": 0.0}, "ground_state": {"method": "r²SCAN+rVV10", "program": "dft", "energy_above_hull_meV_per_atom": 11, "magnetic_order": "ferromagnetic", "kind_of_order_is_decided_in_this_method": false}, "notes_on_the_results": {"notes": ["Every transition is moved up by 2.09 eV, which makes the least direct gap 3.41 eV, as in HSE06. That is also its band gap.", "The transition across r²SCAN+rVV10's least direct gap, at L, is forbidden or nearly so: its Kane energy 2|p|²/m is under 0.01 eV. No transition at that point up to 3.0 eV higher has a mean Kane energy of 1 eV.", "Direct absorption that is under 1 per μm, but can still matter in a thick piece, begins at the least direct gap of 3.41 eV.", "Up to 10 eV, the mean ε₂, smoothed by 0.1 eV, has peaks of 0.32 at 4.8 eV, 1.7 at 7.3 eV and 4.1 at 9.0 eV.", "The shift exceeds the gap that it corrects, so the strength of the absorption near the edge is uncertain. Where that absorption is strong, the index is uncertain too, even at long wavelengths. In a magnet one shift for all transitions is crude, and those within an ion's own shell, which colour many such crystals, are missing. With Pa, spin–orbit coupling could lower the edge by anything from almost nothing to about 1.2 eV, and no value from this spectrum is corrected for that. If p, d or f levels of Pa form a band edge, spin–orbit coupling mixes them, which can brighten a weak or forbidden transition, though not one that parity forbids. r²SCAN+rVV10 misplaces the f levels of Pa, so the transitions from or to them are unreliable.", "The remaining notes are on the crystal's structure and ground state.", "The crystal lies 11 meV per atom above another structure of this formula, one built by analogy with a form of Cs₂UCl₆, in space group P-3m1.", "The ground state's moments on protactinium are the spins alone, without the orbital moments that spin–orbit coupling brings. The real moments on protactinium, and their order, may be quite different, or they may vanish.", "The magnetic order is undecided, since the lowest states are too close to rank with confidence. The spins lie 7.5 Å or more apart and hardly couple, so they would be paramagnetic at all but the lowest temperatures.", "The gap depends on the order: in r²SCAN+rVV10 and on the same k-points, another state, with opposed spins and no net moment, has a gap that is 0.05 eV wider."]}, "run_times": {"this_property": ["HSE06 single point with band energies, 2 runs (9 atoms, 3×3×3 k-mesh, bands at 3 k-points, spin-polarised): 30 to 75 s each on 16 vCPUs.", "PBEsol+U single point, 2 runs (9 atoms, 2×2×2 k-mesh, spin-polarised): 7 s each on 4 vCPUs (Intel Xeon).", "PBEsol+U search for the lowest filling of the orbitals (9 atoms, 2×2×2 k-mesh, spin-polarised, light settings): 5 s on 4 vCPUs (Intel Xeon).", "r²SCAN+rVV10 single point with independent-particle optics, 2 runs (9 atoms, 128 k-points, spin-polarised): 61 s (1 k-point for the optics, 28 empty bands) and 6.5 min (64 empty bands, k·p interpolation between the k-points) on 4 vCPUs (Intel Xeon).", "Together these used 59 vCPU-minutes."]}}